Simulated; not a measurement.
{"formula": "BaY2S4", "space_group": "Pnma", "property": "band gap under pressure", "method": {"name": "r²SCAN+rVV10, from cells of slightly less and more volume with the shape and atoms relaxed, at 0 K", "program": "dft", "known_error": "In our tests of r²SCAN on nine mostly stiff crystals without moments, the gap's dE/d ln V was on average 1.0 eV from the measured one and its dE/dP 7 meV per GPa, though a soft crystal's error per GPa can be many times that."}, "notes": ["The remaining notes are on the crystal's structure and ground state.", "The gap in r²SCAN+rVV10 is typically 20 to 30% too narrow, by our tests."], "structure": {"cell": {"a": 12.217, "b": 4.031, "c": 14.492}, "sites": [["Ba", "4c", 0.2424, 0.25, 0.1618], ["Y", "4c", 0.0678, 0.25, 0.3916], ["Y", "4c", 0.0788, 0.25, 0.8984], ["S", "4c", 0.0818, 0.25, 0.5774], ["S", "4c", 0.2925, 0.25, 0.8358], ["S", "4c", 0.3748, 0.25, 0.5234], ["S", "4c", 0.478, 0.25, 0.283]], "relaxed_in": "r²SCAN+rVV10", "starting_structure": "a calculated one from the Materials Project"}, "values": {"gap_slope_with_pressure_meV_per_GPa": -38.4, "gap_slope_with_log_volume_eV": 2.5, "least_direct_gap_slope_with_log_volume_eV": 2.5, "hydrostatic_bulk_modulus_GPa": 65.1}, "ground_state": {"method": "r²SCAN+rVV10", "program": "dft", "energy_above_hull_meV_per_atom": 0, "band_gap_eV": 2.09, "magnetic_order": "none"}, "notes_on_the_results": {"notes": ["With 2% less and more volume (steps of 0.02 in ln V), and the shape and atoms relaxed, the pressure changes by +1.35 and −1.26 GPa, which is a bulk modulus of 65.1 GPa. Each 1% of volume changes a by 0.43%, b by 0.28% and c by 0.29%.", "The r²SCAN+rVV10 gap changes by −52 meV when squeezed and by +48 meV when stretched, so dE/d ln V is 2.50 eV and dE/dP is −38.4 meV per GPa.", "The gap stays direct, so the least direct gap has nearly the same slope."]}, "run_times": {"this_property": ["r²SCAN+rVV10 relaxation in a fixed cell, 6 runs (28 atoms, 81 k-points): from 23 s (3 steps) to 39 s (5 steps) on 16 vCPUs (AMD EPYC), summing to 3.0 min.", "r²SCAN+rVV10 single point with band energies, 3 runs (28 atoms, 12 k-points, bands at 21 k-points): 13 to 19 s each on 16 vCPUs (AMD EPYC), summing to 47 s.", "Together these used 61 vCPU-minutes."]}}